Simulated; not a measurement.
{"formula": "LaYbSn", "space_group": "I4/mmm", "property": "relaxed structure and formation energy", "method": {"name": "r²SCAN", "program": "dft", "known_error": "On alloys and other crystals with few anions or none in our tests, it missed measured formation enthalpies by 0.05 eV per atom and volumes by 1.5% on average. Its competing phases and elements may have used any of our builds. Put on one zero, their energies agreed within 0.13 meV per atom in nine of ten, but about one magnetic run in fifty ended in another state."}, "notes": ["A learned potential took the relaxation's first steps, and DFT finished it. No distortion of lower symmetry was looked for, except any that an order of spins or orbitals brings, so the crystal may be unstable against one.", "The values with spin–orbit coupling rest on a further run, with no atom moved. All the others leave it out.", "The hull is built from a list of measured and predicted phases of these elements, in the same method. Most of those were relaxed by a learned potential and then loosely by DFT, which in a few left the potential's cell as it was.", "The states at the Fermi level are averaged over about 0.1 eV.", "The formation energy is relative to double hcp La, fcc Yb and grey Sn.", "Our list of phases has no other structure of this formula, so none was compared.", "r²SCAN binds trivalent Yb too weakly, by about 0.6 eV for each Yb atom beyond its usual error, and divalent YbCl₂ by 0.4, in our tests against measurement. It also puts Yb's filled 4f levels too high, which narrows the gap of a compound of divalent Yb or closes it. r²SCAN puts grey tin, the reference for Sn, about 0.1 eV per atom too far below white tin, the metal (against the real difference in Mehl et al., arXiv:2010.07168). So a metal's formation energy can be about 0.1 eV too high for each Sn atom, as our fit to measured intermetallics also finds, with a wide scatter. That changes its energy above the hull only where elemental Sn is a competing phase."], "caution": "Some of these results are doubtful; see the notes after them.", "values": {"formation_energy_eV_per_atom": -0.797, "energy_above_hull_meV_per_atom": 0, "cohesive_energy_eV_per_atom": 3.87, "band_gap_eV": 0.0, "states_at_fermi_level_per_eV_per_atom": 0.38, "unenhanced_sommerfeld_coefficient_mJ_per_K2_per_mol_of_atoms": 0.9, "density_g_per_cm3": 7.38, "volume_Å3_per_atom": 32.3, "magnetic_order": "none", "formation_energy_with_spin_orbit_eV_per_atom": -0.801, "band_gap_with_spin_orbit_eV": 0.0, "states_at_fermi_level_with_spin_orbit_per_eV_per_atom": 1.26, "dimensions_of_bonding": 3, "is_polar": false, "nearest_neighbours_Å": {"Yb–Sn": 3.31, "La–Sn": 3.33}, "neighbours": {"La": "5 Sn (1 at 3.33 and 4 at 3.42 Å) and 4 Yb at 3.79 Å", "Yb": "4 Sn at 3.31 Å, 4 Yb at 3.36 Å and 4 La at 3.79 Å", "Sn": "4 Yb at 3.31 Å and 5 La (1 at 3.33 and 4 at 3.42 Å)"}, "lowest_mixture_of_other_formulas": [{"formula": "La4YbSn3", "space_group": "I4/mcm", "share_of_atoms": 0.667, "formation_energy_eV_per_atom": -0.842, "structure_is_by_analogy": true}, {"formula": "Yb3Sn", "space_group": "P6_3/mmc", "share_of_atoms": 0.333, "formation_energy_eV_per_atom": -0.554, "structure_is_by_analogy": true}], "energy_above_that_mixture_meV_per_atom": -50}, "structure": {"cell": {"a": 4.749, "c": 17.184}, "sites": [["La", "4e", 0, 0, 0.172], ["Yb", "4c", 0, 0.5, 0], ["Sn", "4e", 0, 0, 0.366]], "relaxed_in": "r²SCAN", "before_relaxation": {"source": "a guess, made by putting other elements into another crystal's structure, and relaxing or resizing it with learned potentials", "space_group": "I4/mmm", "cell": {"a": 4.737, "c": 17.154}, "sites": [["La", "4e", 0, 0, 0.1729], ["Yb", "4c", 0, 0.5, 0], ["Sn", "4e", 0, 0, 0.3672]]}}, "notes_on_the_results": {"notes": ["The relaxed crystal is itself among the listed phases, one built by analogy with a form of LaScGe.", "No lower state came from starting with parallel or opposed spins.", "Spin–orbit coupling's change in the states at the Fermi level is so large that it may come from a sharp peak in the density of states, and is then unreliable."]}, "run_times": {"relaxation_and_ground_state": ["The learned potential PET-MAD, first guess at the structure, which DFT may not use (6 atoms): 14 s on 4 vCPUs (AMD EPYC).", "r²SCAN single point, 11 runs: from 8 s (6 atoms, 200 k-points, light settings) to 41 s (12 atoms, 100 k-points, spin-polarised, light settings) on 4 vCPUs (Intel Xeon), summing to 4.3 min.", "r²SCAN single point (12 atoms, 100 k-points, spin-polarised, light settings): 17 s on 16 vCPUs (Intel Xeon).", "r²SCAN relaxation (6 atoms, 243 k-points, 5 steps): 17 s on 4 vCPUs (Intel Xeon).", "r²SCAN single point with band energies (6 atoms, 243 k-points, bands at 127 k-points): 22 s on 4 vCPUs (Intel Xeon).", "r²SCAN single point with density of states (6 atoms, 147 k-points, 1,176-point k-mesh for the density of states): 25 s on 4 vCPUs (Intel Xeon).", "r²SCAN+SOC single point with density of states (6 atoms, 147 k-points, 1,176-point k-mesh for the density of states): 25 s on 16 vCPUs (Intel Xeon).", "Together these used 33 vCPU-minutes."]}}